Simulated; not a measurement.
{"material": "amorphous Zr₅₄Ca₄₆", "nominal_atomic_percent": {"Ca": 46.0, "Zr": 54.0}, "how_its_cells_were_made": "The learned potential PET-MAD-S 1.6 cooled 6 melts of about 100 atoms (starting temperature 2100 to 2300 K) at 23 to 26 K/ps, with its pressure corrected to DFT's, to 45% of their starting temperature, and then to 300 K in a few ps. VASP, in r²SCAN at one k-point, without spin, then relaxed each glass's atoms and volume at 0 K. So fast a quench leaves more disorder than a real glass has, and the composition may really crystallise or unmix.", "caution": "Some of these results are doubtful; see the notes after them.", "cell": "Number 1 of 6. One cell's values scatter about the glass's.", "atoms_in_the_cell": {"Ca": 46, "Zr": 54}, "structure": {"method": "A learned potential's quench, relaxed in r²SCAN by VASP.", "cubic_cell_side_angstrom": 14.722, "positions_angstrom": {"Ca": [[2.25, 8.83, 3.41], [13.79, 5.99, 9.59], [12.6, 9.05, 7.84], [0.16, 2.37, 10.4], [0.68, 7.38, 6.09], [7.89, 1.48, 3.61], [5.59, 8.1, 1.85], [8.41, 7.45, 14.09], [9.41, 1.9, 6.73], [1.42, 2.52, 3.69], [3.2, 5.06, 1.23], [9.64, 8.75, 2.49], [6.57, 4.63, 8.5], [3.91, 2.74, 10.45], [12.07, 7.98, 0.07], [14.47, 3.82, 6.67], [2.35, 5.77, 12.01], [6.82, 4.44, 1.35], [12.17, 2.47, 4.54], [4.57, 1.27, 1.94], [6.25, 0.29, 7.01], [2.8, 5.33, 8.16], [1.83, 2.04, 13.81], [7.87, 9.06, 5.29], [8.05, 1.52, 10.56], [6.02, 4.9, 12.46], [13.31, 9.17, 3.32], [14.26, 8.51, 12.06], [1.24, 8.14, 0.2], [12.02, 1.54, 12.44], [4.67, 13.99, 10.02], [13.46, 1.91, 1.19], [4.72, 6.84, 5.33], [2.32, 1.37, 7.49], [8.15, 5.19, 4.87], [10.94, 8.34, 11.27], [5.39, 0.96, 13.19], [11.47, 3.38, 9.1], [4.83, 3.15, 5.17], [11.69, 6.35, 5.22], [9.63, 6.63, 8.23], [10.6, 4.57, 1.59], [9.89, 4.78, 12.14], [8.88, 1.57, 14.41], [14.3, 5.57, 2.6], [13.63, 4.89, 13.4]], "Zr": [[2.93, 9.14, 11.84], [1.02, 10.59, 7.2], [6.89, 10.42, 14.35], [10.63, 10.96, 5.82], [14.41, 13.79, 13.98], [1.76, 14.11, 2.23], [6.95, 11.07, 2.61], [6.53, 8.21, 7.95], [3.18, 14.5, 4.71], [8.49, 12.78, 4.64], [4.58, 7.38, 9.98], [8.4, 13.42, 1.47], [13.38, 11.79, 4.99], [7.83, 12.79, 9.93], [3.54, 12.6, 7.08], [7.47, 7.76, 10.72], [4.9, 11.8, 12.44], [1.46, 13.99, 11.18], [2.64, 11.33, 9.8], [10.69, 0.3, 2.55], [3.78, 11.66, 2.44], [1.05, 11.52, 1.09], [7.67, 13.04, 13.11], [5.31, 8.38, 12.82], [10.78, 11.95, 2.8], [4.64, 10.6, 4.99], [11.29, 13.62, 0.12], [13.42, 13.61, 2.52], [3.79, 9.36, 7.55], [13.22, 13.75, 10.59], [5.77, 13.3, 4.08], [11.25, 13.96, 5.33], [2.75, 13.4, 13.98], [10.01, 11.02, 14.34], [5.52, 13.02, 0.55], [0.72, 13.37, 8.14], [14.71, 14.52, 5.29], [12.96, 11.21, 0.67], [8.67, 10.06, 8.68], [12.56, 11.52, 12.6], [13.25, 0.75, 7.77], [1.67, 11.95, 4.56], [5.77, 10.26, 10.04], [10.17, 13.45, 11.97], [6.45, 11.48, 7.17], [10.81, 0.0, 9.25], [1.04, 11.39, 12.71], [1.47, 8.51, 9.28], [9.26, 13.02, 7.52], [8.49, 10.54, 11.76], [11.04, 11.54, 9.96], [3.73, 10.4, 14.58], [12.53, 12.54, 7.73], [14.3, 10.98, 9.94]]}}, "density": {"method": "The volume that VASP's r²SCAN gave after the learned potential's quench.", "known_error": "Against 31 measured amorphous metals it was 3% high on average, and its root-mean-square error in a change was 9%.", "g_per_cm3": 3.52}, "resistivity": {"method": "Calculated by the Kubo–Greenwood formula, in r²SCAN without spin, by our plane-wave PAW DFT code, at 500 eV on a shifted 3×3×3 mesh. The formula's delta function is broadened to a half-width of 0.1 eV at 1/e of its height. The conductivity is averaged over the axes. The structure is VASP's relaxed one, with no thermal motion, so the temperature enters only by the Fermi function. Spin–orbit coupling, localisation beyond the cell, and a real sample's impurities, voids and surfaces are left out.", "known_error": "It narrowly missed our bar on 93 measured amorphous metals with under 40% of Mn, Fe and Co. It was about 10% low on average, and the root-mean-square error of the logarithm was 26% (32% among films), against 53% for one constant. By a split made afterwards, the 71 that are based on transition metals give 21% against 28%, with 83% of clearly different pairs in the right order, where our bar is 85%. All ten that measure over 300 µΩ cm came out at 0.4 to 0.7 of that. Only one of the 93 held nitrogen, and none was a boride or phosphide of an early transition metal.", "at_300_k_microohm_cm": 177.0, "at_other_broadenings_microohm_cm": {"0.05 eV": 185.0, "0.2 eV": 172.0, "0.4 eV": 178.0}, "notes_on_the_results": {"cautions": ["Among the checked alloys that were calculated at 100 to 200 µΩ cm, one constant did as well as this method (22%), so a small difference from another such alloy may not be real."]}}, "density_of_states": {"method": "Our sums over the same levels, in r²SCAN without spin, by our plane-wave PAW DFT code, each broadened by exp(−x²/s²) with s = 0.15 eV, and counting both spins.", "known_error": "It wasn't checked against measurements. A measured Sommerfeld coefficient is larger than the bare one, by the electrons' coupling to vibrations and spins.", "at_the_fermi_level_per_ev_and_atom": 1.1}, "notes_on_the_results": {"caution": ["Some or all of this alloy's cells have partly unmixed, into domains about as wide as a cell. So the values can depend on the cell's size, and needn't be a uniform glass's."]}, "run_times": ["r²SCAN ground state and Kubo–Greenwood sums in our DFT code (100 atoms): 561 s on 16 vCPUs (AMD EPYC)."]}